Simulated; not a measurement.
{"formula": "CsUO3Br", "space_group": "P2_1/m", "property": "spin–orbit splittings at the band edges", "method": {"name": "r²SCAN with spin–orbit coupling", "program": "dft", "known_error": "In our tests on 11 semiconductors with no atom heavier than tellurium, r²SCAN's split-off energies were typically 5% under the measured ones (in Carrier and Wei, arXiv:cond-mat/0403409), while its gaps are usually too narrow, and its spin splittings have had only one test against measurement (Sakano et al., arXiv:1205.3005)."}, "notes": ["The bands, and so the gap, were made self-consistent with spin–orbit coupling, with no atom moved.", "The crystal has an inversion, which with time reversal keeps every level twofold, so no band's spins are split.", "Coordinates of k are in the reciprocal axes of the conventional cell.", "The remaining notes are on the crystal's structure and ground state.", "Where empty 5f levels set the gap, that in r²SCAN+rVV10 can be far narrower than a hybrid functional's, and we haven't tested it against measurement.", "With spin–orbit coupling a gap in r²SCAN+rVV10 is usually too narrow, so it needn't be nearer the real one than the gap without."], "values": {"r²SCAN_gap_without_the_coupling_eV": 2.12, "r²SCAN_gap_with_the_coupling_eV": 1.65, "valence_top_at": "Γ", "conduction_bottom_at": "zone-boundary point k = (0.5, 0, −0.5)", "valence_spin_splitting_meV": 0, "valence_spin_splitting_coefficient_α_eV_Å": 0, "conduction_spin_splitting_meV": 0, "conduction_spin_splitting_coefficient_α_eV_Å": 0}, "structure": {"cell": {"a": 7.74, "b": 4.164, "c": 9.019, "beta": 104.52}, "sites": [["Cs", "2e", 0.1364, 0.25, 0.2365], ["U", "2e", 0.3897, 0.25, 0.8343], ["O", "2e", 0.1766, 0.25, 0.8875], ["O", "2e", 0.5502, 0.25, 0.0815], ["O", "2e", 0.5917, 0.25, 0.7677], ["Br", "2e", 0.7671, 0.25, 0.4187]], "relaxed_in": "r²SCAN+rVV10", "starting_structure": "a calculated one, made by putting other elements into a structure from the Materials Project or the Crystallography Open Database and relaxing it with the learned potential PET-OMat"}, "ground_state": {"method": "r²SCAN+rVV10", "program": "dft", "energy_above_hull_meV_per_atom": 0, "magnetic_order": "none"}, "notes_on_the_results": {"notes": ["Without the coupling, neither edge is a threefold level that lies clear of the other bands, so no split-off energy is given."]}, "run_times": {"this_property": ["r²SCAN single point, 2 runs (12 atoms): 6 s (36 k-points) and 13 s (144 k-points) on 4 vCPUs (AMD EPYC).", "r²SCAN single point with band energies (12 atoms, 36 k-points, bands at 97 k-points): 7 s on 16 vCPUs (AMD EPYC).", "r²SCAN single point with band energies (12 atoms, 36 k-points, bands at 21 k-points): 16 s on 4 vCPUs (AMD EPYC).", "r²SCAN+SOC single point with band energies (12 atoms, 36 k-points, with a search for the band edges over many further k-points): 13 s on 16 vCPUs (AMD EPYC).", "Together these used 7.7 vCPU-minutes."]}}